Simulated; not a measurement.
{"formula": "Nb6FeRu5", "space_group": "C2/m", "property": "Bader charges", "method": {"name": "r²SCAN, with Bader's analysis of the density", "program": "our DFT code", "known_error": "In our tests on over 100 crystals, our DFT code's and VASP's mean charges of an element differed by 0.01 e in the median, and by about 0.3 e at most, in perchlorates, where our DFT code's match a calculation with all the electrons."}, "notes": ["Sites are numbered by element in the order of the structure's list, and are given only where an element's atoms differ by 0.05 e or more.", "A Bader charge is not an oxidation state: in a salt it's usually smaller, and in an alloy it also counts how the atoms share the space.", "Our own script averages the atoms' charges, and gives any maximum of the density on a bond between two like atoms of a non-metal or metalloid to those atoms.", "Electrons between the atoms, as in an electride, count as an atom's unless the density has a maximum there.", "The remaining notes are on the crystal's structure and ground state.", "The crystal's structure is within 0.1 Å of space group Immm.", "r²SCAN puts the magnetic metals Cr, Fe and Co too low in energy beside many of their compounds, so one that has been made can seem unstable, most of all where that element is among its competing phases.", "r²SCAN can give a metal moments that are too large, or that the real one lacks, and can choose the wrong order."], "caution": "The crystal's structure or ground state is in some doubt; see the notes after the results.", "structure": {"cell": {"a": 14.159, "b": 6.275, "c": 4.429, "beta": 107.91}, "sites": [["Nb", "4g", 0, 0.2377, 0], ["Nb", "8j", 0.1611, 0.2439, 0.6627], ["Fe", "2c", 0, 0, 0.5], ["Ru", "2d", 0, 0.5, 0.5], ["Ru", "4i", 0.1773, 0, 0.1809], ["Ru", "4i", 0.3337, 0, 0.8332]], "relaxed_in": "r²SCAN", "starting_structure": "a calculated one from the Alexandria database"}, "values": {"mean_charges_e": {"Nb": 1.06, "Fe": -0.52, "Ru": -1.17}, "charges_of_unlike_sites_e": {"Nb1": 0.97, "Nb2": 1.11, "Ru1": -1.24, "Ru2": -1.21, "Ru3": -1.09}, "mean_basin_volumes_Å3": {"Nb": 13.6, "Fe": 13.6, "Ru": 18.4}}, "ground_state": {"method": "r²SCAN", "program": "our DFT code", "energy_above_hull_meV_per_atom": 65, "magnetic_order": "antiferromagnetic", "kind_of_order_is_decided_in_this_method": false}, "notes_on_the_results": {"notes": ["The remaining notes are on the crystal's structure and ground state.", "The magnetic order is undecided, since the lowest states are too close to rank with confidence."]}, "run_times": {"this_property": ["Our DFT code, r²SCAN single point with Bader charges (24 atoms, 240 k-points, spin-polarised): 2.0 min on 16 vCPUs (Intel Xeon)."]}}